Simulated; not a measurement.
{"formula": "TaVPt2", "space_group": "Cmmm", "property": "magnetic ground state among collinear orders", "method": {"name": "r²SCAN", "program": "dft", "known_error": "On metals of V to Ni other than oxides and halides in our tests, it told rightly whether a magnet has a net moment or is an antiferromagnet in 82 of 96, made strong magnets' net moments 14% too large on average, and gave moments to 13 of 22 that have no magnetic order. Its competing phases and elements may have used any of our builds. Put on one zero, their energies agreed within 0.13 meV per atom in nine of ten, but about one magnetic run in fifty ended in another state."}, "notes": ["The moments are spins alone, and a site's is that within a sphere whose radius is about 0.4 of its atom's shortest bond.", "The values with spin–orbit coupling rest on a further run, with no atom moved and the spins started along c. All the others leave it out.", "Plain r²SCAN's moments in the antiferromagnetic metals that we tested were about right where the measured ones are large, but 1 to 2 μB too high where those are about 2 μB or less. Plain r²SCAN also gives moments, small or large, to many metals that have no magnetic order."], "caution": "Some of these results are doubtful; see the notes after them.", "structure": {"cell": {"a": 5.56, "b": 8.01, "c": 2.757}, "sites": [["Ta", "2a", 0, 0, 0], ["V", "2b", 0.5, 0, 0], ["Pt", "4f", 0.25, 0.25, 0.5]], "relaxed_in": "r²SCAN", "starting_structure": "a calculated one from the Alexandria database"}, "values": {"magnetic_order": "antiferromagnetic", "kind_of_order_is_decided_in_this_method": true, "net_moment_μB_per_formula_unit": 0.0, "site_moments_μB": {"V": [1.61, -1.61]}, "with_spin_orbit": {"sizes_of_spin_moments_μB": {"V": 1.6}}, "without_it_on_the_same_k_points": {"sizes_of_spin_moments_μB": {"V": 1.61}}, "list_of_orders": [{"order": "the ground state's order (spins opposed in all of the V–V pairs at 2.75 Å and half at 4.86 Å)", "energy_meV_per_magnetic_atom": -77}, {"order": "spins opposed in all of the V–V pairs at 2.75 Å and all at 4.86 Å", "energy_meV_per_magnetic_atom": -75}, {"order": "spins opposed in all of the V–V pairs at 2.75 Å and 3/4 at 4.86 Å", "energy_meV_per_magnetic_atom": -68}, {"order": "spins opposed in all of the V–V pairs at 2.75 Å and none at 4.86 Å (1.2 μB on V)", "energy_meV_per_magnetic_atom": -41}, {"order": "parallel spins (0.1 μB on V)", "energy_meV_per_magnetic_atom": 0}]}, "ground_state": {"method": "r²SCAN", "program": "dft", "energy_above_hull_meV_per_atom": 28}, "notes_on_the_results": {"notes": ["By their coarse meshes of k-points, the list's energies can be several meV off.", "Spins are opposed in all of the V–V pairs at 2.76 Å. The spins form alternating (111) layers, 2.4 Å apart. Only some starts reach its moments, and DFT often gives such a metal moments that the real one lacks, so this one's may not be real.", "This is the lowest state found from ten collinear starts. The list's distances and energies, per V, are from rougher runs with fewer k-points, on the structure relaxed from parallel spins. With the two compared states relaxed and with the full k-points, this state lies 92 meV per V below the state without moments. The list leaves out further states, from −16.3 up."]}}